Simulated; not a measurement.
{"formula": "GdOs2B2", "space_group": "Fddd", "property": "relaxed structure and formation energy", "method": {"name": "r²SCAN", "program": "our DFT code", "known_error": "On alloys and other crystals with few anions or none in our tests, it missed measured formation enthalpies by 0.05 eV per atom and volumes by 1.5% on average. Its competing phases and elements may have used one too. Put on one zero, their energies agreed within 0.13 meV per atom in nine of ten, but about one magnetic run in fifty ended in another state."}, "notes": ["A learned potential took the relaxation's first steps, and DFT finished it. No distortion of lower symmetry was looked for, except any that an order of spins or orbitals brings, so the crystal may be unstable against one.", "The values with spin–orbit coupling rest on a further run, with no atom moved and the spins started along c. All the others leave it out. In our tests on six compounds, our DFT code and VASP differed by 0.01 eV per atom on average in the coupling's effect on the formation energy.", "The hull is built from a list of measured and predicted phases of these elements, in the same method. Most of those were relaxed by a learned potential and then loosely by DFT, which in a few left the potential's cell as it was.", "In our tests the cohesive energies of 22 transition metals missed by 0.4 eV per atom on average, and a compound carries its elements' errors in proportion.", "The states at the Fermi level are averaged over about 0.1 eV.", "The formation energy is relative to ferromagnetic hcp Gd, hcp Os and α-rhombohedral B.", "Our list of phases has no other structure of this formula, so none was compared.", "r²SCAN can choose the wrong magnetic order in a metal."], "caution": "Some of these results are doubtful; see the notes after them.", "structure": {"origin_choice": 2, "cell": {"a": 6.674, "b": 8.958, "c": 9.835}, "sites": [["Gd", "8a", 0.125, 0.125, 0.125], ["Os", "16g", 0.125, 0.125, 0.4867], ["B", "16f", 0.125, 0.4359, 0.125]], "relaxed_in": "r²SCAN", "before_relaxation": {"source": "a calculated one from the Materials Project", "space_group": "Fddd", "origin_choice": 2, "cell": {"a": 6.682, "b": 8.965, "c": 9.846}, "sites": [["Gd", "8a", 0.125, 0.125, 0.125], ["Os", "16g", 0.125, 0.125, 0.4866], ["B", "16f", 0.125, 0.4359, 0.125]]}}, "values": {"formation_energy_eV_per_atom": -0.514, "energy_above_hull_meV_per_atom": 0, "cohesive_energy_eV_per_atom": 7.04, "band_gap_eV": 0.0, "states_at_fermi_level_per_eV_per_atom": 0.29, "unenhanced_sommerfeld_coefficient_mJ_per_K2_per_mol_of_atoms": 0.68, "density_g_per_cm3": 12.64, "volume_Å3_per_atom": 14.7, "magnetic_order": "ferromagnetic", "kind_of_order_is_decided_in_this_method": false, "net_moment_μB_per_formula_unit": 6.97, "formation_energy_with_spin_orbit_eV_per_atom": -0.502, "band_gap_with_spin_orbit_eV": 0.0, "states_at_fermi_level_with_spin_orbit_per_eV_per_atom": 0.3, "dimensions_of_bonding": 3, "is_polar": false, "nearest_neighbours_Å": {"Os–B": 2.07, "Gd–B": 2.79}, "neighbours": {"Gd": "6 B (2 at 2.79 and 4 at 3.02 Å), 4 Os at 3.00 Å and 4 Gd at 3.72 Å [6 more Os at 3.56 to 3.60 Å]", "Os": "4 B (2 at 2.07 and 2 at 2.17 Å), 3 Os (1 at 2.72 and 2 at 2.80 Å) and 2 Gd at 3.00 Å [OsB₄ tetrahedron, angles 97 to 123°]", "B": "4 Os (2 at 2.07 and 2 at 2.17 Å) and 3 Gd (1 at 2.79 and 2 at 3.02 Å)"}, "lowest_mixture_of_other_formulas": [{"formula": "Gd2Os3B5", "space_group": "C2", "share_of_atoms": 0.8, "formation_energy_eV_per_atom": -0.547, "structure_is_from": "OQMD"}, {"formula": "GdOs2", "space_group": "P6_3/mmc", "share_of_atoms": 0.12, "formation_energy_eV_per_atom": -0.249, "structure_is_from": "the Materials Project"}, {"formula": "Os", "share_of_atoms": 0.08}], "energy_above_that_mixture_meV_per_atom": -46}, "notes_on_the_results": {"notes": ["The relaxed crystal is itself among the listed phases, one from the Materials Project, and the Materials Project or the COD lists a sample in its space group.", "The magnetic order is undecided, since the lowest states are too close to rank with confidence.", "Its electrons could fill whole bands, but these overlap the next by at least 1.29 eV."]}, "run_times": {"relaxation_and_ground_state": ["Our DFT code, r²SCAN single point, 4 runs (10 atoms, spin-polarised): from 12 s (4×4×4 k-mesh) to 26 s (7×7×7 k-mesh, light settings) on 4 vCPUs (AMD EPYC), summing to 74 s.", "Our DFT code, r²SCAN single point, 7 runs (spin-polarised): from 17 s (20 atoms, 144 k-points, light settings) to 41 s (20 atoms, 288 k-points) on 16 vCPUs (AMD EPYC), summing to 2.7 min.", "Our DFT code, r²SCAN relaxation (10 atoms, 288 k-points, spin-polarised, 6 steps): 16 s on 16 vCPUs (AMD EPYC).", "Our DFT code, r²SCAN single point with band energies (10 atoms, 576 k-points, bands at 254 k-points, spin-polarised): 27 s on 16 vCPUs (AMD EPYC).", "Our DFT code, r²SCAN single point with density of states (10 atoms, 189 k-points, 1,512-point k-mesh for the density of states, spin-polarised): 26 s on 16 vCPUs (AMD EPYC).", "Our DFT code, r²SCAN+SOC single point with density of states (10 atoms, 189 k-points, 1,512-point k-mesh for the density of states): 2.3 min on 16 vCPUs (AMD EPYC).", "Together these used 1.7 vCPU-hours."]}}